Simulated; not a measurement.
{"formula": "CsBeBr3", "space_group": "C2/m", "property": "refractive index and optical absorption", "method": {"name": "r²SCAN+rVV10 by independent particles, moved to HSE06's gap, without excitons, local fields, phonons or spin–orbit coupling", "program": "dft", "known_error": "In our tests on 54 crystals with direct gaps over 1.2 eV, it missed the refractive index measured below the gap by 3% on average, while Abbe numbers were about a quarter too high, and absorption near the edge was often only half the measured."}, "notes": ["The onsets rest on HSE06's gap, which is too narrow in such halides, and leave out excitons, which lower a real edge and so take back part of that error. In our tests on five, that gap lay from 1.5 eV under the measured edge of absorption to 0.3 above it.", "The remaining notes are on the crystal's structure and ground state.", "The gap of a halide in r²SCAN+rVV10 is typically 25 to 35% too narrow, by our tests."], "caution": "Some of these results are doubtful; see the notes after them.", "values": {"refractive_index_at_long_wavelengths": 1.75, "electronic_permittivity": 3.06, "refractive_index_at_589_nm": 1.78, "refractive_index_at_589_nm_by_polarisation": {"at 40° from a": 1.76, "at 41° from c": 1.78, "along b": 1.79}, "birefringence_at_long_wavelengths": 0.026, "birefringence_at_589_nm": 0.028, "abbe_number": 41, "onset_of_direct_absorption_at_1_per_μm_eV": 6.31, "onset_above_band_gap_eV": 0.15, "onset_of_direct_absorption_at_10_per_μm_eV": 6.76, "direct_absorption_at_589_nm_per_μm": 0, "efficiency_of_an_ideal_solar_cell_0.5_μm_thick_by_direct_absorption_percent": 0.0}, "structure": {"cell": {"a": 11.577, "b": 9.503, "c": 5.777, "beta": 90.73}, "sites": [["Cs", "4i", 0.1735, 0, 0.7247], ["Be", "4g", 0, 0.3457, 0], ["Br", "4i", 0.3961, 0, 0.2051], ["Br", "8j", 0.1076, 0.2205, 0.2238]], "relaxed_in": "r²SCAN+rVV10", "starting_structure": "a guess, made by putting other elements into another crystal's structure, and relaxing or resizing it with learned potentials"}, "ground_state": {"method": "r²SCAN+rVV10", "program": "dft", "energy_above_hull_meV_per_atom": 0, "magnetic_order": "none"}, "notes_on_the_results": {"notes": ["Every transition is moved up by 0.57 eV, which makes the least direct gap 6.19 eV, as in HSE06. The band gap in HSE06 is 6.16 eV, and without phonons nothing is absorbed between the two.", "The transition across r²SCAN+rVV10's least direct gap, at Γ, is allowed: its Kane energy 2|p|²/m is 2.75 eV, as a mean over polarisations.", "Some polarisation reaches 1 per μm at 6.20 eV, and at 6.47 eV all of them do, a spread of 0.26 eV. The first polarisation lies at 39° from a and the last at 43° from c, 87° apart.", "Up to 13 eV, the mean ε₂, smoothed by 0.1 eV, has a peak of 5.7 at 9.6 eV.", "Spin–orbit coupling, which is left out, narrows the band gap by 0.07 eV, and may move the onsets by as much."]}, "run_times": {"this_property": ["HSE06 single point with band energies (10 atoms, 16 k-points, bands at 3 k-points): 6 s on 16 vCPUs (AMD EPYC).", "r²SCAN+rVV10 single point with independent-particle optics (10 atoms, 54 k-points, 93 bands, k·p interpolation between the k-points): 25 s on 4 vCPUs (AMD EPYC).", "r²SCAN+rVV10 single point with independent-particle optics (10 atoms, 54 k-points, 1 k-point for the optics, 35 empty bands): 15 s on 4 vCPUs (AMD EPYC).", "Together these used 4.3 vCPU-minutes."]}}